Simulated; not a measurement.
{"formula": "GaAl4P5", "space_group": "Imm2", "property": "large polarons", "method": {"name": "r²SCAN, by Fröhlich's model and Feynman's solution of it, from the band masses, the Born charges and the vibrations at Γ", "program": "dft", "known_error": "In our tests on six simple semiconductors and halides, the electrons' coupling lay within 20% of the value that follows from measurements in five (listed by Devreese, arXiv:cond-mat/0004497) and was half of it in CuCl (whose measured phonon we took from memory), and holes, edges of d or f bands and compounds of Pb, Bi or Po weren't tested."}, "notes": ["Masses are in electron masses, at the polar phonons' energy from each band edge, and α is the Fröhlich coupling. The model leaves out short-range forces, which can trap a carrier whatever its α.", "Here k is in the reciprocal vectors of the cell that is given.", "The remaining notes are on the crystal's structure and ground state.", "The gap in r²SCAN is typically 20 to 30% too narrow, by our tests."], "values": {"electron_frohlich_coupling": null, "electron_polaron_binding_meV": null, "electron_polaron_mass_m_e": null, "hole_frohlich_coupling": 0.386, "hole_polaron_binding_meV": 23, "hole_polaron_mass_m_e": 0.59, "mean_longitudinal_polar_phonon_meV": 58}, "structure": {"cell": {"a": 3.872, "b": 19.351, "c": 5.47}, "sites": [["Ga", "2a", 0, 0, 0], ["Al", "4d", 0, 0.1998, 0.0001], ["Al", "4d", 0, 0.4002, 0], ["P", "2b", 0, 0.5, 0.7496], ["P", "4d", 0, 0.0998, 0.7497], ["P", "4d", 0, 0.3, 0.7501]], "relaxed_in": "r²SCAN", "starting_structure": "a guess, made by putting other elements into another crystal's structure, and relaxing or resizing it with learned potentials"}, "ground_state": {"method": "r²SCAN", "program": "dft", "energy_above_hull_meV_per_atom": 2, "magnetic_order": "none"}, "notes_on_the_results": {"notes": ["ε∞ is 7.71 and ε₀ is 9.87, and 1/ε∞ − 1/ε₀, as a mean over directions, is 0.0284. The longitudinal polar modes that screen most lie at about 61 meV.", "Electrons, at the zone-boundary point k = (0, 1, 0): the conductivity mass is 0.35, and α uses ⟨√m⟩² = 0.37. Summed over the polar modes, α is 0.26, and with a mean phonon of 58 meV the length √(ħ/2mω) is 13.3 Å. The polaron is bound by 15.4 meV, and its mass is 0.37. By direction and band, the masses run from about 0.25 to 0.92 or more, so one mass stands for them only roughly. None of these numbers for the electrons counts as a value, since in r²SCAN another valley at the zone-boundary point k = (0.5, 0.5, 0), or a flat stretch of the band, lies within 0.05 eV of their edge, and the model leaves that out.", "Holes, at Γ: the conductivity mass is 0.55, and α uses ⟨√m⟩² = 0.79, over 3 bands. Summed over the polar modes, α is 0.39, and with a mean phonon of 58 meV the length √(ħ/2mω) is 9.1 Å. The polaron is bound by 22.7 meV, and its mass is 0.59. By direction and band, the masses run from about 0.16 to 11 or more, so one mass stands for them only roughly. At the zone-boundary point k = (0, 1, 0) the valence bands are within 0.05 eV of this edge, which a parabola with that conductivity mass wouldn't be, so the holes' values are rough.", "Each band within 0.12 eV of an edge is calculated out to 0.4 Å⁻¹ from it, and interpolated smoothly between the calculated directions. The conductivity mass is from the carriers' mean squared speed in those bands, by Boltzmann's weights. Their kT is set to two fifths of the phonons' energy, so that a parabolic band's current would be carried at that energy.", "For the coupling and the range of masses, a band is taken as a parabola in each direction, which understates α and the polaron's mass where it flattens further out. Where it doesn't reach the phonons' energy, the parabola is fitted where it comes nearest to that, and is rough. In the coupling, a split-off band counts by its Boltzmann factor at 300 K, or is left out if it's over 0.04 eV away and flat in some direction. A polaron's mass is the conductivity mass times the factor that Feynman's whole solution gives for the ellipsoid that best fits its band."]}, "run_times": {"this_property": ["r²SCAN DFPT Γ-point phonons, permittivity and Born charges with their ground state (10 atoms, 80 k-points, 320-point k-mesh for the field's response in a reduced basis): 7.6 min on 16 vCPUs (AMD EPYC).", "r²SCAN single point with band energies, 5 runs (10 atoms, 48 k-points): from 5 s (bands at 5 k-points) to 42 s (bands at 169 k-points) on 4 vCPUs, summing to 76 s.", "Together these used 2.1 vCPU-hours."]}}